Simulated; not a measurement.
{"formula": "SrMg9Al3", "space_group": "C2/m", "property": "orbital make-up of the electronic states", "method": {"name": "r²SCAN, with Löwdin's projections of the states", "program": "our DFT code", "known_error": "In our tests on 61 crystals, our DFT code and VASP agreed within 0.05 eV on a centre and 1 point on a share nine times in ten, but another choice of orbitals often changes a share by 10 to 60% of itself, and typically moves a centre by 0.1 eV, or by 0.3 for an early metal's d and 0.7 for a metal's p."}, "notes": ["Our DFT code projects the states on free atoms' orbitals, made orthogonal by Löwdin's method, and our own script averages over energy, so counts and shares are approximate.", "A shell's centre is the mean energy of the middle 80% of its filled states, over all its element's atoms, and its marks are the means around their 10% and 90% points. Its count includes its share of the bonds, so a formally empty shell has one too.", "Energies are from the Fermi level, and states are counted down to −17 eV. A shell may have gaps between its marks, so its centre is a mean and needn't be a level. Weight in a distant band can pull a mark far out, and the centre too.", "Densities of states are of both spins, and are converged to about 5%, except beside narrow peaks and in dips. Those at the Fermi level are averaged over about 0.1 eV, so beside a steep edge they take in its tail.", "The empty d shell of Sr is projected on for the shares, and not for the counts.", "The d shell of Sr is wide enough to take in part of the neighbours' states, so its weight at the Fermi level can be too high."], "caution": "Some of these results are doubtful; see the notes after them.", "values": {"filled_shells": {"Al 3p": {"electrons_per_atom": 3.4, "centre_eV": -2.69, "lower_mark_eV": -5.3, "upper_mark_eV": -0.7}}, "states_at_the_fermi_level_per_eV_per_atom": 0.36, "mean_states_per_eV_per_atom_in_ranges_from_the_fermi_level": {"−1.5 to 0 eV": 0.39, "−0.3 to 0 eV": 0.37, "0 to 0.3 eV": 0.36, "0 to 1.5 eV": 0.42}, "shares_at_the_fermi_level_percent": {"Al 3p": 23, "Sr 4d": 14, "the rest": 63}, "states_at_the_fermi_level_per_eV_per_atom_of_its_element": {"Sr 4d": 0.65, "Al 3p": 0.36}}, "structure": {"cell": {"a": 5.739, "b": 14.306, "c": 7.709, "beta": 111.85}, "sites": [["Sr", "2a", 0, 0, 0], ["Mg", "2c", 0, 0, 0.5], ["Mg", "8j", 0.1044, 0.3893, 0.2154], ["Mg", "8j", 0.1767, 0.1784, 0.3496], ["Al", "2d", 0, 0.5, 0.5], ["Al", "4e", 0.25, 0.25, 0]], "relaxed_in": "r²SCAN", "starting_structure": "a calculated one from the Alexandria database"}, "ground_state": {"method": "r²SCAN", "program": "our DFT code", "energy_above_hull_meV_per_atom": 20, "magnetic_order": "none"}, "notes_on_the_results": {"notes": ["Within 1.5 eV of the Fermi level the density of states, per eV and atom and averaged over about 0.1 eV, is highest (0.51) at +1.10 eV. Within 1.5 eV of the Fermi level it is lowest (0.35) at −0.05 eV.", "The rest of the states lies in shells that aren't named, such as most elements' outer s, or in no orbital, as between the atoms. At the Fermi level it is so large that the named shells are a poor description. Most metals' empty p shells aren't projected on, so their neighbours' counts and shares take in part of that weight."]}, "run_times": {"this_property": ["Our DFT code, r²SCAN single point with density of states, 2 runs (13 atoms, 245 k-points, 1,521-point k-mesh for the density of states): 28 to 60 s each on 16 vCPUs.", "Of these, the runs added for the analysis of the shells (methods run: r²SCAN) used 7.5 vCPU-minutes.", "Of these, the runs added for the analysis of the Fermi level (methods run: r²SCAN) used 16 vCPU-minutes.", "A calculation may also rest on runs that weren't added for it."]}}